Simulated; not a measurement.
{"formula": "MgNiCo3O8", "space_group": "R-3m", "property": "Bader charges", "method": {"name": "r²SCAN+U (U = 2.4 eV on Ni and 2.3 eV on Co), with Bader's analysis of the density", "program": "our DFT code", "known_error": "In our tests on over 100 crystals, our DFT code's and VASP's mean charges of an element differed by 0.01 e in the median, and by about 0.3 e at most, in perchlorates, where our DFT code's match a calculation with all the electrons."}, "notes": ["Sites are numbered by element in the order of the structure's list, and are given only where an element's atoms differ by 0.05 e or more.", "A Bader charge is not an oxidation state: in a salt it's usually smaller, and in an alloy it also counts how the atoms share the space.", "Our own script averages the atoms' charges, and gives any maximum of the density on a bond between two like atoms of a non-metal or metalloid to those atoms.", "The remaining notes are on the crystal's structure and ground state.", "In our tests on oxides, the gap in r²SCAN with a U missed measured ones by 0.5 eV on average, and was about as often too wide as too narrow.", "r²SCAN+U can choose the wrong magnetic order, or give one to a crystal that really has none."], "caution": "The crystal's structure or ground state is in some doubt; see the notes after the results.", "values": {"mean_charges_e": {"Mg": 1.77, "Ni": 1.39, "Co": 1.65, "O": -1.01}, "charges_of_unlike_sites_e": {"O1": -0.87, "O2": -1.06}, "mean_basin_volumes_Å3": {"Mg": 4.8, "Ni": 8.5, "Co": 6.8, "O": 12.9}}, "structure": {"cell": {"a": 5.692, "c": 14.594}, "sites": [["Mg", "3a", 0, 0, 0], ["Ni", "3b", 0, 0, 0.5], ["Co", "9d", 0.5, 0, 0.5], ["O", "6c", 0, 0, 0.2326], ["O", "18h", 0.1538, 0.8462, 0.0988]], "relaxed_in": "r²SCAN+U (U = 2.4 eV on Ni and 2.3 eV on Co)", "starting_structure": "a calculated one from the Materials Project"}, "ground_state": {"method": "r²SCAN+U", "program": "our DFT code", "energy_above_hull_meV_per_atom": 107, "magnetic_order": "ferrimagnetic", "kind_of_order_is_decided_in_this_method": false}, "notes_on_the_results": {"notes": ["The remaining notes are on the crystal's structure and ground state.", "Another structure of this formula, one from the Materials Project in space group R3m, lies 28 meV per atom below the crystal.", "The magnetic order is undecided, since the lowest states are too close to rank with confidence."]}, "run_times": {"this_property": ["Our DFT code, r²SCAN+U single point with Bader charges (13 atoms, 7×7×7 k-mesh, spin-polarised): 66 s on 4 vCPUs (AMD EPYC)."]}}